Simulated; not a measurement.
{"material": "amorphous SiO₂/largely crystalline HfO₂ with an oxide layer of 75% Ga and 25% Tl", "family": "dipole layers between amorphous silica and largely crystalline hafnia", "design": {"dopant": "Tl", "codopant": "Ga", "share": 75}, "added_cations_1e14_per_cm2": {"Ga": 5.44, "Tl": 1.81}, "method": "Learned potentials made this structure. NEP89 quenched the two films, and PET-MAD relaxed them, and then, with every mass set to 25 u, melted the middle of the stack at 5000 K, held it at 3200 K for 4.5 ps, cooled it to 1400 K in 9 ps and then to 100 K, and relaxed it. r²SCAN at 500 eV (PAW, Γ point, dipole correction) then relaxed it for up to 12 steps, towards 0.12 eV/Å. Atoms tagged 0 stayed where the potentials put them, and those tagged 2 moved as one body. The undoped stacks' and crystalline oxides' values were calculated beforehand in the DFT code, with the same PAW files. A threshold shift is the vacuum step of a blank, which is the same stack with a layer of HfO₂, less this stack's.", "check_against_measurements": "This method missed its check: for six elements, differences between mean shifts were 0.32 V off, where 0.25 was allowed and predicting no change gives 0.44. That supports a large change's direction, and not its size. The other quantities are unchecked. No measured shift was compared for Ga. No measured shift was compared for Tl.", "limits": "There is no silicon channel, gate metal or fixed charge, and the layer was put at the interface by hand. The potentials have no explicit long-range electrostatics. PET-MAD's energies favour large dipoles more than r²SCAN's do, so it probably exaggerates differences between layers. The slab's free faces can set its gap. The melt's height is fixed by an assumed volume for each oxide, which the added thickness mostly repeats.", "note": "This is one small glass. Its step scatters from glass to glass by 0.6 to 1.2 V, depending on the layer, so only the mean of many is a prediction. A state's shares are as the DFT code divides it among the atoms, and another division would give other shares.", "zero_of_the_shifts": "The blank only adds HfO₂ to HfO₂, which should shift nothing, yet its vacuum step lies 0.26 ± 0.05 V from that of the stack with no layer, for an unknown cause. So the zero of these shifts is unsure by about that much, and those from the blank were mostly more negative than the measured ones.", "threshold_shift_of_all_cells_V": {"mean": -0.435, "standard_error": 0.077, "cells": 125, "mean_from_the_stack_with_no_layer": -0.174}, "r2SCAN": {"vacuum_step_hafnia_less_silica_eV": -1.265, "slab_gap_eV": 3.938, "highest_filled_state_shares": {"O": 0.95, "Si": 0.0, "Hf": 0.05, "Ga": 0.0, "Tl": 0.0}, "lowest_empty_state_shares": {"O": 0.48, "Si": 0.02, "Hf": 0.24, "Ga": 0.1, "Tl": 0.16}, "threshold_shift_V": -1.121, "largest_force_left_eV_per_angstrom": 0.355, "dopants": {"Ga": {"effective_coordination_number": 4.07, "oxygen_bond_angstrom": 1.87, "share_of_its_oxygens_on_Si": 0.4, "share_of_its_oxygens_on_Hf": 0.65}, "Tl": {"effective_coordination_number": 3.45, "oxygen_bond_angstrom": 2.658, "share_of_its_oxygens_on_Si": 0.71, "share_of_its_oxygens_on_Hf": 0.57}}, "Si_O_Si_bridges": 40, "oxygens_on_one_Si": 16, "O_O_bonds": 0}, "structure_from_the_learned_potentials": {"cell_angstrom": [10.5, 10.5, 29.0], "elements": "O Si Si Si O O O Si O O O Si Si O Si O Si Si Si O Si O O Si O O O Si Si O O O O O Si O O Si O O Si O O O O Si O O Si O O O O Si O Si O O O Si Si O O Si O O O O O O O O Hf O O Hf O O O O Hf O O Hf Hf O Hf O O O Hf O Hf O O O O O Hf O Hf O O O Hf O O Hf O O Hf Hf O O Hf O O O O Hf Hf O O O O Hf O Hf O O Hf O O O Hf O O O Hf O Hf O O Hf O O O Ga O O O Tl O O Tl Ga O O Ga Ga Ga Ga", "tags": "111000111110010001101110010110011100010110000011001010110000011100100001212122111212211222111112212121112212111121222211221111222212112222221121111111111111111111", "positions_angstrom": [[6.249, 4.073, 11.893], [2.948, 3.452, 11.26], [6.263, 7.448, 9.32], [1.159, 3.825, 6.103], [6.919, 7.622, 6.119], [6.469, 1.469, 6.34], [0.038, 4.151, 10.048], [9.508, 3.572, 11.17], [7.673, 0.319, 17.738], [7.853, 0.029, 11.047], [3.984, 0.477, 14.188], [8.874, 3.632, 6.428], [10.361, 4.846, 8.604], [4.123, 2.642, 12.215], [3.841, 4.795, 5.907], [1.033, 4.197, 7.69], [7.846, 0.888, 7.018], [7.567, 1.277, 10.088], [3.809, 9.427, 10.246], [4.77, 3.497, 5.508], [7.132, 5.409, 11.634], [10.48, 0.117, 10.928], [9.173, 1.967, 15.203], [8.081, 8.376, 7.003], [1.217, 0.791, 8.34], [8.659, 4.916, 11.495], [1.856, 8.238, 7.521], [2.415, 7.383, 16.025], [0.891, 10.19, 9.616], [8.982, 2.022, 6.722], [10.392, 9.069, 8.972], [2.421, 4.624, 12.175], [5.082, 8.326, 10.117], [7.015, 6.358, 12.907], [2.26, 1.358, 7.237], [3.602, 4.779, 7.506], [3.718, 9.927, 8.73], [9.201, 10.053, 11.807], [2.317, 4.683, 5.315], [8.61, 2.47, 10.409], [5.728, 2.547, 11.912], [7.567, 8.204, 8.562], [1.594, 2.268, 6.088], [10.159, 4.002, 5.477], [4.715, 6.122, 5.585], [6.066, 3.047, 6.391], [2.07, 2.103, 11.049], [6.098, 1.856, 10.485], [0.318, 7.854, 7.996], [0.245, 6.421, 8.77], [2.111, 9.299, 10.353], [8.157, 9.908, 6.461], [8.906, 8.495, 12.128], [4.162, 3.597, 8.448], [10.166, 3.092, 12.544], [5.311, 7.045, 16.188], [7.372, 3.883, 5.867], [3.384, 2.216, 8.049], [7.768, 0.681, 8.603], [3.17, 9.232, 7.354], [5.41, 7.195, 6.595], [3.852, 3.95, 9.981], [6.772, 6.311, 10.342], [5.624, 0.344, 14.003], [5.585, 6.609, 8.11], [2.811, 0.039, 6.461], [4.094, 10.385, 11.482], [9.612, 7.793, 6.875], [8.996, 4.578, 7.751], [4.389, 8.449, 6.663], [5.712, 3.369, 7.963], [6.62, 7.256, 15.249], [4.357, 0.069, 23.257], [1.9, 8.899, 15.664], [5.829, 0.07, 21.872], [1.182, 1.876, 17.926], [3.064, 8.826, 23.629], [8.35, 7.068, 21.677], [4.412, 8.689, 19.833], [1.866, 8.802, 19.968], [8.48, 0.106, 15.829], [8.353, 3.569, 21.679], [2.06, 5.42, 20.082], [4.357, 3.569, 23.259], [6.941, 5.322, 22.163], [10.191, 10.292, 16.849], [0.67, 8.976, 17.971], [5.824, 7.07, 21.87], [0.258, 1.819, 23.68], [0.258, 8.82, 23.682], [3.297, 10.424, 19.588], [2.29, 7.378, 17.72], [8.514, 6.915, 16.167], [5.081, 3.157, 18.796], [4.483, 5.589, 19.282], [3.104, 0.07, 21.671], [5.505, 8.818, 23.685], [7.226, 3.228, 17.417], [9.609, 3.569, 23.26], [3.898, 7.203, 15.388], [1.691, 5.324, 22.158], [2.457, 1.893, 19.746], [7.181, 5.472, 20.037], [2.085, 3.87, 17.954], [1.694, 1.821, 22.156], [0.573, 7.072, 21.867], [7.225, 8.83, 19.902], [6.944, 1.819, 22.165], [10.268, 3.302, 17.432], [10.307, 1.085, 19.211], [6.2, 4.857, 18.388], [3.174, 7.104, 19.596], [5.829, 3.57, 21.873], [2.139, 10.435, 18.006], [1.693, 8.822, 22.155], [0.578, 0.071, 21.866], [0.256, 5.321, 23.682], [5.502, 5.321, 23.685], [5.282, 8.154, 17.345], [0.512, 5.22, 17.401], [9.607, 7.07, 23.259], [8.355, 0.063, 21.679], [5.384, 5.514, 16.697], [10.216, 7.392, 17.018], [5.967, 9.456, 13.225], [8.673, 0.134, 19.578], [3.102, 3.572, 21.675], [9.612, 0.067, 23.259], [8.316, 5.322, 23.633], [8.318, 1.822, 23.634], [3.293, 3.839, 19.56], [3.062, 5.326, 23.629], [1.49, 0.799, 13.568], [9.243, 5.076, 15.967], [6.943, 8.82, 22.163], [3.098, 7.079, 21.673], [0.577, 3.572, 21.867], [3.066, 1.822, 23.628], [4.354, 7.071, 23.258], [5.506, 1.819, 23.685], [8.616, 6.946, 19.602], [6.204, 1.637, 13.154], [8.316, 8.819, 23.635], [7.396, 8.195, 13.438], [6.512, 0.333, 15.348], [1.58, 6.021, 15.717], [7.577, 6.639, 17.854], [10.318, 1.674, 13.625], [8.61, 8.686, 15.056], [10.062, 5.757, 19.039], [5.057, 0.36, 18.594], [3.24, 4.046, 14.754], [1.935, 1.659, 16.097], [9.224, 0.248, 13.293], [0.877, 6.395, 12.23], [2.889, 0.979, 12.315], [9.675, 8.764, 19.318], [7.242, 1.57, 20.021], [8.757, 3.313, 16.41], [2.362, 0.176, 15.162], [5.857, 9.151, 18.723], [6.35, 1.746, 18.417]]}, "structure_after_r2SCAN": {"cell_angstrom": [10.5, 10.5, 29.0], "elements": "O Si Si Si O O O Si O O O Si Si O Si O Si Si Si O Si O O Si O O O Si Si O O O O O Si O O Si O O Si O O O O Si O O Si O O O O Si O Si O O O Si Si O O Si O O O O O O O O Hf O O Hf O O O O Hf O O Hf Hf O Hf O O O Hf O Hf O O O O O Hf O Hf O O O Hf O O Hf O O Hf Hf O O Hf O O O O Hf Hf O O O O Hf O Hf O O Hf O O O Hf O O O Hf O Hf O O Hf O O O Ga O O O Tl O O Tl Ga O O Ga Ga Ga Ga", "tags": "111000111110010001101110010110011100010110000011001010110000011100100001212122111212211222111112212121112212111121222211221111222212112222221121111111111111111111", "positions_angstrom": [[6.254, 4.216, 11.867], [3.151, 3.499, 11.319], [6.301, 7.414, 9.302], [1.159, 3.825, 6.103], [6.919, 7.622, 6.119], [6.469, 1.469, 6.34], [0.074, 4.247, 10.073], [9.592, 3.635, 11.21], [8.562, 0.43, 17.76], [8.113, 0.102, 11.108], [4.652, 0.691, 14.409], [8.874, 3.632, 6.428], [10.361, 4.846, 8.604], [4.331, 2.595, 12.205], [3.841, 4.795, 5.907], [1.033, 4.197, 7.69], [7.846, 0.888, 7.018], [7.718, 1.294, 10.106], [3.842, 9.344, 10.223], [4.77, 3.497, 5.508], [7.193, 5.516, 11.61], [10.701, 0.225, 10.911], [9.977, 2.21, 15.249], [8.081, 8.376, 7.003], [1.217, 0.791, 8.34], [8.699, 4.925, 11.642], [1.856, 8.238, 7.521], [3.41, 7.682, 16.037], [0.955, 10.156, 9.582], [8.982, 2.022, 6.722], [10.392, 9.069, 8.972], [2.712, 4.668, 12.274], [5.098, 8.252, 10.098], [6.99, 6.654, 12.692], [2.26, 1.358, 7.237], [3.602, 4.779, 7.506], [3.718, 9.927, 8.73], [9.486, 10.207, 11.879], [2.317, 4.683, 5.315], [8.738, 2.521, 10.405], [5.946, 2.637, 11.923], [7.567, 8.204, 8.562], [1.594, 2.268, 6.088], [10.159, 4.002, 5.477], [4.715, 6.122, 5.585], [6.066, 3.047, 6.391], [2.229, 2.191, 11.063], [6.256, 1.879, 10.52], [0.318, 7.854, 7.996], [0.245, 6.421, 8.77], [2.152, 9.203, 10.318], [8.157, 9.908, 6.461], [9.309, 8.638, 12.218], [4.162, 3.597, 8.448], [10.41, 3.207, 12.504], [6.308, 7.313, 16.209], [7.372, 3.883, 5.867], [3.384, 2.216, 8.049], [7.768, 0.681, 8.603], [3.17, 9.232, 7.354], [5.41, 7.195, 6.595], [3.947, 3.988, 9.982], [6.918, 6.24, 10.202], [6.248, 0.635, 14.181], [5.585, 6.609, 8.11], [2.811, 0.039, 6.461], [4.183, 10.256, 11.491], [9.612, 7.793, 6.875], [8.996, 4.578, 7.751], [4.389, 8.449, 6.663], [5.712, 3.369, 7.963], [7.566, 7.021, 15.179], [5.511, 0.439, 23.245], [2.762, 9.152, 15.704], [6.984, 0.44, 21.86], [2.209, 2.282, 17.927], [4.219, 9.196, 23.617], [9.504, 7.438, 21.665], [5.499, 9.021, 19.544], [2.99, 9.174, 19.988], [9.206, 0.316, 15.752], [9.507, 3.939, 21.666], [3.109, 5.775, 20.073], [5.511, 3.939, 23.247], [8.095, 5.692, 22.151], [11.018, 10.422, 16.578], [1.614, 9.382, 17.811], [6.978, 7.44, 21.857], [1.412, 2.189, 23.668], [1.412, 9.19, 23.67], [4.319, 10.754, 19.527], [3.32, 7.7, 17.716], [9.507, 7.181, 16.138], [6.112, 3.514, 18.869], [5.568, 5.923, 19.479], [4.258, 0.44, 21.659], [6.659, 9.188, 23.673], [8.218, 3.568, 17.444], [10.763, 3.939, 23.248], [4.908, 7.597, 15.413], [2.845, 5.694, 22.146], [3.468, 2.237, 19.753], [8.289, 5.813, 20.062], [3.126, 4.233, 17.934], [2.848, 2.191, 22.144], [1.727, 7.442, 21.855], [8.276, 9.185, 19.892], [8.098, 2.189, 22.153], [11.237, 3.647, 17.495], [11.34, 1.21, 18.962], [7.228, 5.216, 18.475], [4.224, 7.455, 19.59], [6.983, 3.94, 21.86], [3.161, 10.796, 17.901], [2.848, 9.192, 22.143], [1.732, 0.441, 21.854], [1.41, 5.691, 23.67], [6.657, 5.691, 23.673], [6.676, 8.64, 17.048], [1.525, 5.557, 17.403], [10.761, 7.44, 23.247], [9.509, 0.433, 21.667], [6.14, 5.903, 16.957], [11.216, 7.654, 16.976], [6.602, 9.7, 13.484], [9.678, 0.404, 19.563], [4.256, 3.942, 21.663], [10.766, 0.437, 23.246], [9.47, 5.692, 23.621], [9.472, 2.192, 23.622], [4.332, 4.204, 19.571], [4.216, 5.696, 23.616], [1.987, 0.926, 13.641], [10.259, 5.351, 15.908], [8.097, 9.19, 22.15], [4.252, 7.449, 21.661], [1.731, 3.942, 21.855], [4.22, 2.192, 23.616], [5.508, 7.441, 23.246], [6.66, 2.189, 23.673], [9.684, 7.282, 19.574], [6.63, 1.878, 13.154], [9.47, 9.189, 23.623], [7.818, 8.238, 13.496], [7.256, 0.81, 15.424], [2.622, 6.297, 15.722], [8.616, 6.866, 17.839], [10.85, 1.859, 13.593], [9.172, 8.905, 15.052], [11.137, 6.104, 19.061], [6.065, 0.78, 18.583], [4.109, 4.244, 14.805], [2.67, 2.056, 16.031], [9.65, 0.472, 13.324], [1.113, 6.358, 12.187], [3.11, 1.01, 12.185], [10.729, 9.071, 19.252], [8.353, 1.928, 19.978], [9.749, 3.613, 16.425], [3.036, 0.471, 15.231], [7.004, 9.612, 18.549], [7.352, 2.131, 18.443]]}, "run_times": ["melt and quench of 2 cells with the learned potential PET-MAD, 64 runs (162 atoms): 3,101 to 7,456 s each on 4 vCPUs (AMD EPYC, Intel Xeon).", "r²SCAN relaxation, 126 runs (162 atoms): 112 to 1,014 s each on 16 vCPUs (AMD EPYC, Intel Xeon).", "HSE06 single point, 4 runs (162 atoms): 435 to 557 s each on 16 vCPUs (AMD EPYC)."]}